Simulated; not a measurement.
{"formula": "USi2", "space_group": "I4_1/amd", "property": "relaxed structure and ground state", "method": {"name": "rev-vdW-DF2", "program": "VASP 6.6.1", "in_general": "The crystal is relaxed with density functional theory in VASP, a plane-wave PAW code, using rev-vdW-DF2, a nonlocal van der Waals functional, with spin. DFT starts from a learned potential's guess (PET-MAD or PET-OMat) where that lies near the starting structure, and from the starting structure too where the guess goes far. A few collinear magnetic orders are tried wherever a moment survives, and the relaxation keeps the starting symmetry unless such an order lowers it. All this is at 0 K, for perfectly ordered crystals, without zero-point energy, spin–orbit coupling or a Hubbard U. VASP gives the energies, forces and stresses, and our own optimiser moves the atoms and the cell, with the stress corrected for the finite cutoff.", "caveats": ["The moments on uranium are the spins alone, without the orbital moment, which opposes the spin and is usually as large or larger. The real moments on uranium, and their order, may be quite different, and in many such metals they vanish.", "Spin–orbit coupling, which is left out, splits the 5f bands of uranium, and DFT can miss strong correlation in them, so the real states at the Fermi level may be quite different.", "A partly filled f shell can have several states, which VASP didn't search, so this one may not be the lowest. We haven't tested this functional against measurements on such crystals.", "Real samples usually lack some of their Si. This is the ideal structure, with none missing."]}, "notes": ["The moments on uranium are the spins alone, without the orbital moment, which opposes the spin and is usually as large or larger. The real moments on uranium, and their order, may be quite different, and in many such metals they vanish.", "Uranium has no stable isotope, so this crystal is radioactive.", "A partly filled f shell can have several states, which VASP didn't search, so this one may not be the lowest. We haven't tested this functional against measurements on such crystals."], "caution": "Some of these results are doubtful; see the notes after them.", "values": {"volume_Å3_per_atom": 17.88, "density_g_per_cm3": 9.11, "formation_energy_eV_per_atom": -0.302, "band_gap_eV": 0.0, "magnetic_order": "antiferromagnetic", "net_spin_moment_μB_per_formula_unit": 0.0, "largest_atomic_spin_moment_μB": 1.66}, "structure": {"origin_choice": 2, "cell": {"a": 3.89, "c": 14.173}, "sites": [["U", "4a", 0, 0.75, 0.125], ["Si", "8e", 0, 0.25, 0.2933]], "relaxed_in": "rev-vdW-DF2", "starting_structure": "a calculated one from the Materials Project", "before_relaxation": {"space_group": "I4_1/amd", "origin_choice": 2, "cell": {"a": 3.86, "c": 14.062}, "sites": [["U", "4a", 0, 0.75, 0.125], ["Si", "8e", 0, 0.25, 0.2934]]}}, "notes_on_the_results": {"notes": ["Relaxed USi₂: space group I4_1/amd, 6 atoms in the primitive cell, 17.88 Å³ per atom, 9.11 g/cm³", "Neighbours: U has 12 Si (8 at 2.98 and 4 at 3.08 Å). Si has 3 Si (2 at 2.30 and 1 at 2.32 Å) and 6 U (4 at 2.98 and 2 at 3.08 Å). The shortest U–U distance is 3.89 Å.", "Formation energy: −0.302 eV per atom, from α-U (space group Cmcm) and Si (space group Fd-3m).", "Magnetism: antiferromagnetic, with no net moment. Spins are parallel out to 3.89 Å, and opposed in all of the U–U pairs at 4.04 Å and in none at 5.50 Å. The spins form alternating (001) layers, 3.5 Å apart. The moments within atomic spheres, whose radii are about 0.4 of each atom's shortest bond and so grow with it, are U ±1.66 μB.", "This is the lowest state found from seven collinear starts. On the structure relaxed from parallel spins, rougher runs with fewer k-points give the states these energies in meV per U, by the share of U–U pairs that are opposed: this order (none at 3.89 Å and all at 4.04 Å), −83; all at 3.89 Å and half at 4.04 Å, −67; half at 3.89 Å and 3/4 at 4.04 Å, −55; none at 3.89 Å and half at 4.04 Å, −29; parallel, 0. With the full k-points, and relaxed only where that promised a gain, this state lies 85 meV per U below parallel spins. Relaxing this order promised next to no gain, so its structure is the one to which the parallel start relaxed. The list leaves out further states, from −24 up.", "The fillings of the 5f orbitals in these states weren't compared, so some of the difference between them may not be a coupling of the spins. A test from parallel spins can end in the filling that they have here, and so can't rule that out.", "Band gap (rev-vdW-DF2): none, so it is a metal. The density of states at the Fermi level, averaged over about 0.1 eV, is 1.19 per eV per atom. Spin–orbit coupling, which is left out, splits the 5f bands of uranium, and DFT can miss strong correlation in them, so the real states at the Fermi level may be quite different."]}, "run_times": {"this_calculation": ["VASP, rev-vdW-DF2 single point, 12 runs: from 25 s (6 atoms, 243 k-points, light settings) to 2.4 min (12 atoms, 144 k-points, spin-polarised, light settings) on 16 vCPUs, summing to 15 min.", "The learned potential PET-OMat, finite-difference Hessian to precondition DFT's relaxation (6 atoms): 10 s on 4 vCPUs (AMD EPYC).", "VASP, rev-vdW-DF2 relaxation (6 atoms, 243 k-points, spin-polarised, 4 steps): 2.7 min on 16 vCPUs (Intel Xeon).", "VASP, rev-vdW-DF2 single point with band energies (6 atoms, 400 k-points, bands at 127 k-points, spin-polarised): 80 s on 16 vCPUs (AMD EPYC).", "Together these used 5.1 vCPU-hours."]}}